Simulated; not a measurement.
{"step": "MoHCp2* → MoH(Cp)* + (Cp)*", "abbreviations": {"Cp": "cyclopentadienyl, C5H5"}, "face": "Mo₃Si(110)", "about": "Part of a network of reactions for the thermal atomic layer deposition of Mo3Si on itself. The slab was cut from the crystal at rev-vdW-DF2's lattice (a = 4.891 Å), and is 6.7 Å thick, with its lowest 44% of atoms held and Si outermost. In rev-vdW-DF2 it had the lowest surface energy of 15 endings of 5 low-index faces that aren't polar, each in its smallest cell, at chemical potentials midway between those of the film's equilibria with its two neighbouring solids. In rev-vdW-DF2's tests of this slab with Cl, CO and an adatom, a finer k-mesh than the energies' moved an energy of adsorption by up to 0.008 eV (0.5%), a wider cell (where the site was the same) by 0.005 eV (0.3%), and more held layers by 0.05 eV (3.1%), where the percentages are of those energies' mean size.", "method": "Plane-wave PAW DFT in our DFT code. rev-vdW-DF2 made the structures and vibrations, from starts that learned potentials proposed, and r²SCAN+rVV10, optB88-vdW and RPBE are single points on those structures. optB88-vdW is close kin to rev-vdW-DF2, so their agreement shows little, and RPBE has no dispersion, so it binds large fragments too weakly. A star marks what is adsorbed. Each fragment is alone in its cell on a clean face, where a film that grows is crowded and rough. Energies are electronic, with no zero-point energy unless they say so. The slab is Mo72Si36, with its lowest 48 atoms held, in a cell of 2.03 nm² by 25 Å, with a dipole correction. Its k-mesh is 2×2 shifted for structures and 2×2 shifted for energies, which are extrapolated from a Gaussian smearing of 0.2 eV. Each energy had a search for lower electronic states. rev-vdW-DF2's also tested for a magnet, and the other methods have spin only where it found one. Wavenumbers are with the slab held still, so by the reduced mass the stretch of a bond to one of its atoms is too low, by up to about half where that atom is much the lighter. Reactants and products are each at their lowest found, and apart, from runs that aren't among those timed here. Atoms count as bonded within 1.22 times the sum of their covalent radii plus 0.1 Å, and hollows of different stacking aren't told apart.", "search": "The learned potential PET-MAD began 32 scans, and refined the lowest, which it also tried at 24 other places. Another learned potential climbed from 32 copies of the lowest tops. DFT tried 3 of the lowest paths, and a lower one may exist. Moves between sites and conformers are taken to be faster than the step. One calculator jumped between all these structures, which is the likely cause of any warning on its trajectory's energy.", "known_errors": ["Against 15 barriers of small molecules on Ru, Rh, Ir and NiAl, derived from measurements (three are those of functionals that match molecular beams, one of them RPBE), the mean absolute error was 0.41 eV (46% of the mean size) in rev-vdW-DF2, 0.50 (55%) in r²SCAN+rVV10, 0.35 (39%) in optB88-vdW and 0.16 (18%) in RPBE. On average rev-vdW-DF2 put the 7 from the gas 0.56 eV (77%) too low, the 5 splittings on the surface 0.29 eV (31%) too low and the 3 recombinations 0.28 eV (22%) too high. In rev-vdW-DF2, 29 differences between them of over 0.2 eV (0.87 on average) were 58% off, and 86% had the right sign. So rev-vdW-DF2 missed our pass mark (0.2 eV and 25%, with differences under 50% off and 85% right in sign). RPBE met it. Trends between faces are barely tested. No measured case had a halogen, a precursor or a large ligand, or was on Mo or a silicide.", "In all 26 whole reactions that were checked against tabulated enthalpies (of metal halides, carbonyls and RuO₄), all four methods put the way from the gaseous precursor to the film too far uphill, by a mean 1.6 to 1.9 eV a molecule (47% to 57% of the mean size). Their spread doesn't show this error, and how it's shared among the steps is unknown.", "A random 162 steps were searched again on PET-MAD alone, about three times as hard and from another seed. In rev-vdW-DF2 its top was over 0.1 eV lower (about 14% of a typical barrier) in 24, and that much higher in 11. Only 10 of the lower ones were converged saddles that lead to the products, and those were at most 0.5 eV lower.", "As a test of the program alone, VASP made r²SCAN+rVV10 single points on the same structures for 1099 steps of smaller fragments without spin. Its barriers differed from our DFT code's by a mean 0.004 eV (0.6% of their mean size), and by at most 0.03."], "outcome": "The top is a saddle that was converged on DFT's forces, with a negative curvature along its mode. DFT relaxations from its two sides gave the structures before and after it. Those could stop at 0.05 eV/Å, so either may be a shelf and no true minimum.", "top_above_the_reactants_eV": {"rev-vdW-DF2": 0.11, "r²SCAN+rVV10": 0.2, "optB88-vdW": 0.23, "RPBE": 0.39, "range": "0.28 eV, 120% of their mean size (0.12 eV without RPBE)"}, "reaction_energy_eV": {"rev-vdW-DF2": -1.16, "r²SCAN+rVV10": -1.13, "optB88-vdW": -1.14, "RPBE": -1.24, "range": "0.11 eV, 9% of their mean size (0.03 eV without RPBE)", "signs": "agree"}, "rates": {"about": "By transition-state theory, at kT/h over the highest in free energy of the top and the two sides, with no tunnelling, diffusion or count of equivalent paths. Where two fragments meet, a constant is per site, and is to be multiplied by both coverages. The adsorbate's atoms vibrate harmonically on a rigid slab, with imaginary modes and those under 50 cm⁻¹ raised to that, which understates the entropy of what is loosely bound.", "°C": [200, 300, 400], "forward": {"rev-vdW-DF2_zero_point_change_to_the_top_eV": -0.13, "rev-vdW-DF2_prefactor_over_the_top_at_300_°C_per_s": "1.2e+12", "log10_rate_constant_per_s": {"rev-vdW-DF2": [12.2, 12.2, 12.3], "r²SCAN+rVV10": [11.2, 11.4, 11.6], "optB88-vdW": [10.9, 11.2, 11.3], "RPBE": [9.2, 9.7, 10.1], "range": [3.0, 2.5, 2.2], "range_without_RPBE": [1.3, 1.0, 1.0]}}, "backward": {"rev-vdW-DF2_zero_point_change_to_the_top_eV": -0.09, "rev-vdW-DF2_prefactor_over_the_top_at_300_°C_per_s": "1.4e+11", "log10_rate_constant_per_s": {"rev-vdW-DF2": [-1.3, 0.8, 2.3], "r²SCAN+rVV10": [-2.1, 0.2, 1.8], "optB88-vdW": [-2.4, -0.1, 1.6], "RPBE": [-5.2, -2.4, -0.4], "range": [3.9, 3.2, 2.7], "range_without_RPBE": [1.1, 0.9, 0.7]}}}, "in_rev-vdW-DF2": {"apart": {"MoHCp2*": "Mo to 1 Mo and 1 Si; H to 1 Mo (×2)", "MoH(Cp)*": "Mo to 3 Mo and 2 Si; H to 1 Mo", "(Cp)*": "C to 1 Mo; C to 1 Si"}, "along_the_path": {"before": {"eV_against_the_top_on_the_structures_mesh": -0.04, "parting_Mo1–C14_Å": 2.33, "bonded": "Mo to 2 Mo and 1 Si; C to 1 Mo and 1 Si (×2); C to 1 Mo (×2); C to 1 Si; H to 1 Mo"}, "top": {"eV_against_the_top_on_the_structures_mesh": 0.0, "parting_Mo1–C14_Å": 2.52, "bonded": "Mo to 3 Mo and 1 Si; C to 1 Mo and 1 Si; C to 1 Mo (×3); C to 1 Si; H to 1 Mo"}, "after": {"eV_against_the_top_on_the_structures_mesh": -1.12, "parting_Mo1–C14_Å": 3.88, "bonded": "Mo to 2 Mo and 2 Si; C to 1 Mo and 1 Si; C to 1 Mo (×3); C to 1 Si; H to 1 Mo"}}, "at_the_top": {"bonds_to_the_slab_Å": {"Mo1–Si(s)": [2.4], "Mo1–Mo(s)": [2.63, 3.31, 3.33], "C12–Si(s)": [2.07], "C12–Mo(s)": [2.55], "C14–Mo(s)": [2.27], "C16–Mo(s)": [2.37], "C18–Si(s)": [1.94], "C20–Mo(s)": [2.18], "H22–Mo(s)": [1.91]}, "own_bonds_Å": {"Mo1–C2": 2.31, "Mo1–C4": 2.38, "C2–C4": 1.43, "Mo1–C6": 2.37, "C4–C6": 1.42, "Mo1–C8": 2.3, "C6–C8": 1.44, "Mo1–C10": 2.28, "C2–C10": 1.43, "C8–C10": 1.43, "Mo1–C14": 2.52, "C12–C14": 1.53, "Mo1–H15": 1.94, "C14–H15": 1.15, "C14–C16": 1.43, "C16–C18": 1.5, "C12–C20": 1.5, "C18–C20": 1.53, "Mo1–H22": 1.81}, "bader_charge_e": -1.49, "bader_charges_e": {"Mo1": 0.8, "C2": -0.15, "C4": -0.11, "C6": -0.12, "C8": -0.14, "C10": -0.14, "C12": -0.5, "C14": -0.29, "C16": -0.18, "C18": -0.55, "C20": -0.22}, "work_function_eV": {"clean": 4.7, "with_it": 3.96}, "d_band_centre_of_the_bonded_atoms_when_clean_eV": -0.28, "largest_move_of_a_slab_atom_Å": 0.25, "wavenumbers_cm-1": "50i 54 58 86 126 163 173 195 211 288 307 351 357 365 430 496 540 572 575 580 666 694 733 767 781 796 803 806 816 819 856 861 876 891 924 949 978 990 992 1018 1036 1043 1094 1118 1133 1149 1191 1227 1237 1254 1332 1344 1364 1391 1410 1498 2422 2933 2972 3041 3082 3100 3122 3139 3142 3153", "structure_Å": "Mo1 0.00 0.00 1.71; C2 0.29 2.05 2.73; H3 0.25 3.00 2.21; C4 1.49 1.32 3.02; H5 2.50 1.60 2.72; C6 1.13 0.19 3.79; H7 1.81 -0.58 4.15; C8 -0.30 0.20 3.99; H9 -0.87 -0.51 4.58; C10 -0.82 1.37 3.34; H11 -1.85 1.70 3.33; C12 -0.02 -3.67 1.60; H13 -0.88 -3.77 2.29; C14 0.81 -2.39 1.73; H15 0.31 -1.74 2.53; C16 2.19 -2.75 1.79; H17 2.98 -2.07 2.10; C18 2.37 -4.24 1.79; H19 2.98 -4.66 2.60; C20 0.95 -4.81 1.67; H21 0.70 -5.62 2.36; H22 -1.55 -0.83 1.28; Mo(s) -1.16 -0.58 -0.57; Mo(s) 1.56 -2.05 -0.39; Mo(s) -0.07 2.38 -0.59; Si(s) 1.58 0.48 -0.04; Mo(s) 0.44 -5.15 -0.42; Si(s) -1.07 -3.09 -0.08; Si(s) 3.13 -4.28 0.01"}}, "notes": ["Whatever has over nine atoms other than H is in a wider cell than the rest. Each energy is taken against its own cell's clean slab."], "run_times": ["a search for a fragment's poses with the learned potential PET-MAD (130 atoms): 1,271 s on 16 vCPUs (AMD EPYC).", "a search for a step's saddles with the learned potential PET-MAD (130 atoms): 2,267 s on 16 vCPUs (Intel Xeon).", "rev-vdW-DF2 search for a saddle and its ends in our DFT code, with the learned potential PET-MAD choosing the steps, 2 runs (130 atoms): 1,065 to 2,045 s each on 16 vCPUs (AMD EPYC).", "rev-vdW-DF2 relaxation of a slab in our DFT code (108 atoms): 55 s on 16 vCPUs (AMD EPYC).", "rev-vdW-DF2 single point on a slab in our DFT code, with a search for lower electronic states, 3 runs (108 to 130 atoms): 33 to 306 s each on 16 vCPUs (AMD EPYC).", "r²SCAN+rVV10 single point on a slab in our DFT code, with a search for lower electronic states, 2 runs (108 to 130 atoms): 122 to 571 s each on 16 vCPUs (AMD EPYC, Intel Xeon).", "optB88-vdW single point on a slab in our DFT code, with a search for lower electronic states, 2 runs (108 to 130 atoms): 48 to 90 s each on 16 vCPUs (AMD EPYC).", "RPBE single point on a slab in our DFT code, with a search for lower electronic states, 2 runs (108 to 130 atoms): 31 to 79 s each on 16 vCPUs (AMD EPYC, Intel Xeon).", "searches for saddles and their ends with a learned potential, and not DFT (130 atoms): 30 s on one shared H100.", "rev-vdW-DF2 force constants of an adsorbate by finite differences in our DFT code, 4 runs (130 atoms): 962 to 1,959 s each on 16 vCPUs (AMD EPYC, Intel Xeon)."]}